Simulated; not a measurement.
{"formula": "CsVO(SO4)2", "space_group": "P2_1/c", "property": "orbital make-up of the electronic states", "method": {"name": "r²SCAN, with Löwdin's projections of the states", "program": "our DFT code", "known_error": "In our tests on 61 crystals, our DFT code and VASP agreed within 0.05 eV on a centre and 1 point on a share nine times in ten, but another choice of orbitals often changes a share by 10 to 60% of itself, and typically moves a centre by 0.1 eV, or by 0.3 for an early metal's d and 0.7 for a metal's p."}, "notes": ["Our DFT code projects the states on free atoms' orbitals, made orthogonal by Löwdin's method, and our own script averages over energy, so counts and shares are approximate.", "A shell's centre is the mean energy of the middle 80% of its filled states, over all its element's atoms, and its marks are the means around their 10% and 90% points. Its count includes its share of the bonds, so a formally empty shell has one too.", "What a shell has below the lowest energy that is counted, as in the 2s bands of N, O and F, is left out, so its count can be short.", "Energies are from the valence-band top, and states are counted down to −12 eV, or −17 for Cs 5p. A shell may have gaps between its marks, so its centre is a mean and needn't be a level. Weight in a distant band can pull a mark far out, and the centre too.", "The shares of the highest filled and the lowest empty state are means over any states that are degenerate with them. Those within 0.3 eV can differ, since a flatter band nearby can outweigh that state.", "The rest of the states lies in shells that aren't named, such as most elements' outer s, or in no orbital, as between the atoms. Most metals' empty p shells aren't projected on, so their neighbours' counts and shares take in part of that weight.", "The empty d shell of Cs isn't projected on, so the other atoms' shares take in part of that weight.", "These states are calculated without spin–orbit coupling, which would split Cs 5p.", "The remaining notes are on the crystal's structure and ground state.", "In our tests on thirteen oxides of pentavalent V, the gap in r²SCAN was from 13% narrower than the measured one to 30% wider, and more often wider."], "values": {"filled_shells": {"Cs 5p": {"electrons_per_atom": 6.0, "centre_eV": -5.2, "lower_mark_eV": -5.9, "upper_mark_eV": -4.3}, "V 3d": {"electrons_per_atom": 2.9, "centre_eV": -3.67, "lower_mark_eV": -7.4, "upper_mark_eV": -1.6}, "S 3p": {"electrons_per_atom": 1.2, "centre_eV": -5.99, "lower_mark_eV": -7.6, "upper_mark_eV": -2.9}, "O 2p": {"electrons_per_atom": 4.8, "centre_eV": -2.8, "lower_mark_eV": -6.9, "upper_mark_eV": -0.3}}, "shares_within_0.3_eV_of_the_valence_band_top_percent": {"O 2p": 98, "V 3d": 1, "the rest": 1}, "shares_within_0.3_eV_of_the_conduction_band_bottom_percent": {"V 3d": 76, "O 2p": 21, "S 3p": 1, "the rest": 2}, "shares_of_the_highest_filled_state_percent": {"O 2p": 98, "V 3d": 1, "the rest": 1}, "shares_of_the_lowest_empty_state_percent": {"V 3d": 79, "O 2p": 18, "S 3p": 1, "the rest": 3}}, "structure": {"cell": {"a": 9.919, "b": 8.922, "c": 10.234, "beta": 115.14}, "sites": [["Cs", "4e", 0.0364, 0.1809, 0.1909], ["V", "4e", 0.491, 0.1576, 0.7903], ["S", "4e", 0.2568, 0.5949, 0.1049], ["S", "4e", 0.3169, 0.1219, 0.0223], ["O", "4e", 0.1578, 0.0978, 0.9517], ["O", "4e", 0.1636, 0.6937, 0.1423], ["O", "4e", 0.1844, 0.5184, 0.9688], ["O", "4e", 0.3271, 0.0185, 0.727], ["O", "4e", 0.3521, 0.1933, 0.1675], ["O", "4e", 0.3754, 0.2132, 0.9406], ["O", "4e", 0.3889, 0.6821, 0.1029], ["O", "4e", 0.3948, 0.5278, 0.5524], ["O", "4e", 0.437, 0.6139, 0.8122]], "relaxed_in": "r²SCAN", "starting_structure": "a calculated one from the Materials Cloud three-dimensional crystals database, as copied in the data set Massive Atomic Diversity"}, "ground_state": {"method": "r²SCAN", "program": "our DFT code", "energy_above_hull_meV_per_atom": 0, "magnetic_order": "none"}, "notes_on_the_results": {"notes": ["The highest energy at which Cs 5p holds most of the states is −4.83 eV, and the next band begins 0.50 eV above that."]}, "run_times": {"this_property": ["Our DFT code, r²SCAN single point with density of states (52 atoms, 3×3×3 k-mesh, 294-point k-mesh for the density of states): 2.5 min on 16 vCPUs (AMD EPYC)."]}}